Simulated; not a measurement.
{"formula": "TaCu3Po2Se2", "space_group": "Cmm2", "property": "relaxed structure and formation energy", "method": {"name": "r²SCAN+rVV10", "program": "our DFT code", "known_error": "On compounds with a large volume per atom in our tests, it missed measured formation enthalpies by 0.06 eV per atom and volumes by 1.7% on average."}, "notes": ["A learned potential took the relaxation's first steps, and DFT finished it. No distortion of lower symmetry was looked for, except any that an order of spins or orbitals brings, so the crystal may be unstable against one.", "The values with spin–orbit coupling rest on a further run, with no atom moved. All the others leave it out. In our tests on six compounds, our DFT code and VASP differed by 0.01 eV per atom on average in the coupling's effect on the formation energy.", "The hull is built from a list of measured and predicted phases of these elements, in the same method. Most of those were relaxed by a learned potential and then loosely by DFT, which in a few left the potential's cell as it was.", "In our tests the cohesive energies of 22 transition metals missed by 0.4 eV per atom on average, and a compound carries its elements' errors in proportion.", "Without spin–orbit coupling, which lowers free atoms of Tl, Pb, Bi and Po, the cohesive energy is too high.", "The density takes Po's mass number as 209.", "A label such as Cu1 counts that element's sites, in the structure's order.", "Our list of phases has no other structure of this formula, so none was compared.", "Nearly all the compounds of Po from which the hull is built are copies of like elements' compounds, so a missing competing phase is likelier than usual.", "Polonium has no stable isotope, so this crystal is radioactive.", "Without spin–orbit coupling, the gap in r²SCAN+rVV10 of a compound of Pb, Bi or Po can be far wider than the real one, as it is in PbTe and Bi₂Te₃.", "With spin–orbit coupling a gap in r²SCAN+rVV10 is usually too narrow, so it needn't be nearer the real one than the gap without."], "values": {"formation_energy_eV_per_atom": -0.299, "energy_above_hull_meV_per_atom": 59, "cohesive_energy_eV_per_atom": 4.18, "band_gap_eV": 1.07, "gap_is_direct": false, "least_direct_gap_eV": 1.49, "density_g_per_cm3": 7.95, "volume_Å3_per_atom": 24.74, "magnetic_order": "none", "formation_energy_with_spin_orbit_eV_per_atom": -0.255, "band_gap_with_spin_orbit_eV": 0.82, "least_direct_gap_with_spin_orbit_eV": 1.39, "dimensions_of_bonding": 3, "is_polar": true, "nearest_neighbours_Å": {"Cu–Se": 2.44, "Ta–Se": 2.45, "Cu–Po": 2.64}, "neighbours": {"Ta": "2 Se at 2.45 Å (109° apart), 2 Po at 2.74 Å and 6 Cu (1 at 2.85, 4 at 2.93 and 1 at 2.94 Å)", "Cu1": "2 Se at 2.44 Å, 2 Po at 2.64 Å and 2 Ta at 2.85 and 2.94 Å", "Cu2": "2 Se at 2.44 Å, 2 Po at 2.68 Å and 2 Ta at 2.93 Å", "Po": "3 Cu (1 at 2.64 and 2 at 2.68 Å) and 1 Ta at 2.74 Å", "Se": "3 Cu at 2.44 Å and 1 Ta at 2.45 Å"}, "shortest_distances_of_other_pairs_Å": {"Po–Po": 3.67}, "lowest_mixture_of_other_formulas": [{"formula": "CuTa4Se8", "space_group": "P6_3/mmc", "share_of_atoms": 0.406, "formation_energy_eV_per_atom": -0.867, "structure_is_by_analogy": true}, {"formula": "Cu", "share_of_atoms": 0.344}, {"formula": "Po", "space_group": "P3_221", "share_of_atoms": 0.25, "formation_energy_eV_per_atom": -0.024, "lies_below_the_elements_reference": true, "structure_is_by_analogy": true}], "energy_above_that_mixture_meV_per_atom": 59}, "structure": {"cell": {"a": 8.184, "b": 8.364, "c": 5.782}, "sites": [["Ta", "2a", 0, 0, 0], ["Cu", "2a", 0, 0, 0.4921], ["Cu", "4c", 0.25, 0.25, 0.0182], ["Po", "4d", 0.2756, 0, 0.7311], ["Se", "4e", 0, 0.2378, 0.2469]], "relaxed_in": "r²SCAN+rVV10", "before_relaxation": {"source": "a guess, made by putting other elements into another crystal's structure, with its cell estimated from like compounds, by learned potentials and a fit to DFT's volumes", "space_group": "Cmm2", "cell": {"a": 8.252, "b": 8.405, "c": 5.881}, "sites": [["Ta", "2a", 0, 0, 0], ["Cu", "2a", 0, 0, 0.4915], ["Cu", "4c", 0.25, 0.25, 0.0245], ["Po", "4d", 0.2735, 0, 0.7361], ["Se", "4e", 0, 0.236, 0.2466]]}}, "notes_on_the_results": {"notes": ["The formation energy is relative to bcc Ta, fcc Cu, simple cubic Po and trigonal Se.", "The relaxed crystal is itself among the listed phases, one built by analogy with a form of Cu₃TaTe₂Se₂.", "No moments survive from a start with parallel spins.", "The band gap is indirect, from the zone-boundary point k = (0, 1, 0.5) to the zone-boundary point k = (0, 0, 0.5). The least direct gap lies at the zone-boundary point k = (0, 0, 0.5). Here k is in the reciprocal axes of the conventional cell."]}, "run_times": {"relaxation_and_ground_state": ["The learned potential PET-MAD, first guess at the structure, which DFT may not use (8 atoms): 14 s on 4 vCPUs (AMD EPYC).", "Our DFT code, r²SCAN+rVV10 single point, 3 runs (8 atoms): from 33 s (32 k-points) to 66 s (48 k-points, spin-polarised) on 4 vCPUs (Intel Xeon), summing to 2.5 min.", "Our DFT code, r²SCAN+rVV10 relaxation (8 atoms, 48 k-points, 9 steps): 4.0 min on 4 vCPUs (Intel Xeon).", "Our DFT code, r²SCAN+rVV10 single point with band energies, 2 runs (8 atoms, 48 k-points): 37 s (bands at 17 k-points) and 70 s (bands at 77 k-points) on 4 vCPUs (Intel Xeon).", "Our DFT code, r²SCAN+rVV10+SOC single point with band energies, 2 runs (8 atoms, 32 k-points): 33 s (bands at 11 k-points) and 4.7 min (with a search for the band edges over many further k-points) on 16 vCPUs (Intel Xeon).", "Together these used 2.0 vCPU-hours."]}}